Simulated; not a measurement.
{"formula": "CaMgGeO4", "space_group": "Pnma", "property": "quasiparticle band gap", "method": {"name": "G₀W₀ from r²SCAN, without phonons or spin–orbit coupling, but for the values that name the coupling", "program": "dft", "known_error": "In our tests on 25 oxides such as SnO₂, CaO and LaAlO₃, G₀W₀ from r²SCAN missed 12 measured band gaps by 0.4 eV on average, either way, and lay 0.3 above 13 edges of absorption."}, "notes": ["For the gap with spin–orbit coupling, each band edge is moved as the coupling moves it in r²SCAN.", "Excitons absorb light below this gap: by some tens of meV in a covalent semiconductor, by up to several tenths of an eV in an oxide, and by 1 to 4 eV where molecular ions or separate groups, such as NO₂⁻ or VO₄³⁻, hold them.", "The DFT code gives the quasiparticle levels, and our own scripts extrapolate them in plane waves and k-points and interpolate them onto a denser mesh of k-points.", "Coordinates of k are in the reciprocal axes of the conventional cell."], "caution": "Some of these results are doubtful; see the notes after them.", "values": {"band_gap_eV": 6.78, "gap_type": "indirect, but nearly direct", "valence_top_at": "near k = (0, 0, 0.13)", "conduction_bottom_at": "Γ", "least_direct_gap_eV": 6.8, "least_direct_gap_at": "Γ", "numerical_error_eV": 0.09, "quasiparticle_weight_at_valence_top": 0.79, "quasiparticle_weight_at_conduction_bottom": 0.85, "gap_between_the_same_states_in_r²SCAN_eV": 4.45, "gap_between_the_same_states_with_bare_exchange_eV": 14.0, "band_gap_with_spin_orbit_eV": 6.78, "least_direct_gap_with_spin_orbit_eV": 6.8}, "structure": {"cell": {"a": 11.241, "b": 6.379, "c": 4.993}, "sites": [["Ca", "4c", 0.2255, 0.25, 0.488], ["Mg", "4a", 0, 0, 0], ["Ge", "4c", 0.42, 0.25, 0.9214], ["O", "4c", 0.0577, 0.25, 0.7559], ["O", "4c", 0.4209, 0.25, 0.2693], ["O", "8d", 0.1474, 0.5319, 0.2645]], "relaxed_in": "r²SCAN", "starting_structure": "a calculated one from the Materials Project"}, "ground_state": {"method": "r²SCAN", "program": "dft", "energy_above_hull_meV_per_atom": 0, "band_gap_eV": 4.45, "magnetic_order": "none"}, "notes_on_the_results": {"notes": ["At their nearest, the two edges' k-points lie 0.17 Å⁻¹ apart.", "Other k-points, in another valley or along a flat band, lie so near an edge in energy that whether the gap is direct is too close to tell. Taken at face value, the valence band is 0.04 eV lower at a point near k = (0.33, 0, 0) than at a point near k = (0, 0, 0.13).", "On 18 k-points, with the screening and the empty bands cut off at 100 eV, G₀W₀'s gap is an unconverged 6.29 eV. Extrapolating the mesh, from 8 and 18 points, changes that by −0.01 eV. Extrapolating the basis, by runs with harder PAW files and cutoffs of up to 260 eV on a coarser mesh, and by a remainder that is fitted to higher cutoffs in small cells, changes it by +0.50 eV. An edge lies between the mesh's points, where the correction is interpolated. The numerical error is about ±0.09 eV, mostly from the basis.", "Spin–orbit coupling changes r²SCAN's gap by under 0.02 eV."]}, "run_times": {"this_property": ["G₀W₀@r²SCAN quasiparticle energies with their ground state, 4 runs (28 atoms): from 22 s (2 k-points, 929 bands, 100 eV screening cutoff) to 88 s (2 k-points, 1,839 bands, 165 eV screening cutoff) on 4 vCPUs (AMD EPYC), summing to 3.5 min.", "G₀W₀@r²SCAN quasiparticle energies with their ground state, 2 runs (28 atoms): 26 s (18 k-points, 929 bands, 100 eV screening cutoff) and 2.4 min (2 k-points, 3,525 bands, 260 eV screening cutoff) on 16 vCPUs.", "r²SCAN single point with band energies (28 atoms, 24 k-points, bands at 7 k-points): 19 s on 4 vCPUs (Intel Xeon Platinum 8375C).", "r²SCAN+SOC single point with band energies (28 atoms, 24 k-points, with a search for the band edges over many further k-points): 25 s on 16 vCPUs (AMD EPYC).", "r²SCAN single point with band energies (28 atoms, 24 k-points, bands at 2 k-points): 14 s on 4 vCPUs (Intel Xeon).", "Together these used 67 vCPU-minutes."]}}